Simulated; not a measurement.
{"formula": "Na9U3Si4O20F2", "space_group": "P2/m", "property": "magnetic ordering temperature, exchange couplings and magnons", "method": {"name": "r²SCAN+U (U = 1 eV on uranium) fit to collinear orders' energies, with a classical Monte Carlo", "program": "The DFT code and UppASD 6.0.2", "known_error": "Our tests had too few crystals with such spins to give its error."}, "notes": ["These values belong to the calculated collinear order, which may well not be the real one, and another order would have others.", "The couplings are from the energies of collinear orders, with the relaxed crystal held. 12 runs were made, in cells of up to 76 atoms. The k-meshes have 20 to 27 points.", "The Curie–Weiss temperature is much rougher than an ordering temperature, and can have the wrong sign where couplings compete.", "With the same couplings, quantum spins S would have mean-field and Curie–Weiss temperatures (S + 1)/S times as large as these classical ones.", "With a U the couplings and magnons may still be too strong. Classical spins order too low, which can hide that in the temperature.", "An element's sites are numbered as they come in the structure.", "The remaining notes are on the crystal's structure and ground state.", "The ground state's moments on uranium are the spins alone, without the orbital moments that spin–orbit coupling brings. The real moments on uranium, and their order, may be quite different, or they may vanish.", "The ground state's band edges weren't searched for again with spin–orbit coupling, so its gap with that may be too wide. The ground state's two gaps alone don't show whether spin–orbit coupling has inverted the bands.", "In our tests on UO₂, CeO₂ and CeF₃, the gap in r²SCAN+U was about 1 to 3 eV too narrow (against the measured gaps in Chen and Kaltsoyannis, J. Phys. Chem. C 126, 11426, 2022; Lukens et al., Chemical Science, 2023; and Itoh et al., Journal of Luminescence, 2009).", "With spin–orbit coupling a gap in r²SCAN+U is usually too narrow, unless the bands are inverted, so it needn't be nearer the real one than the gap without.", "r²SCAN+U can choose the wrong magnetic order, or give one to a crystal that really has none."], "caution": "Some of these results are doubtful; see the notes after them.", "structure": {"cell": {"a": 5.866, "b": 7.391, "c": 11.81, "beta": 95.09}, "sites": [["Na", "1a", 0, 0, 0], ["Na", "2j", 0.5, 0.248, 0], ["Na", "2k", 0, 0.2727, 0.5], ["Na", "2l", 0.5, 0.274, 0.5], ["Na", "2n", 0.2826, 0.5, 0.721], ["U", "1b", 0, 0.5, 0], ["U", "2m", 0.2877, 0, 0.713], ["Si", "4o", 0.2022, 0.2828, 0.2366], ["O", "2m", 0.2638, 0, 0.5544], ["O", "2m", 0.3153, 0, 0.8706], ["O", "2n", 0.194, 0.5, 0.2597], ["O", "2n", 0.2612, 0.5, 0.9137], ["O", "4o", 0.0115, 0.206, 0.6984], ["O", "4o", 0.1745, 0.2517, 0.1013], ["O", "4o", 0.4481, 0.2158, 0.297], ["F", "2n", 0.2555, 0.5, 0.5334]], "relaxed_in": "r²SCAN+U (U = 1 eV on uranium)", "starting_structure": "a measured one from the Crystallography Open Database"}, "values": {"curie_temperature_K": null}, "ground_state": {"method": "r²SCAN+U", "program": "dft", "energy_above_hull_meV_per_atom": 0, "magnetic_order": "ferromagnetic", "kind_of_order_is_decided_in_this_method": false}, "notes_on_the_results": {"notes": ["Because of the f moments of U, none of the figures below is given as a value.", "They are fitted to E = −Σ J e·e over pairs of unit vectors, so a positive J favours parallel spins. There are 3 couplings, out to 11.8 Å, which take in those of longer bonds. Of the couplings, 1 is too small to tell from none, and taken as none. The fit misses the energies by 0.00 meV per spin, where those energies span 0.10 meV per spin. The spins are U1 1.0 μB, by the orders' net moments. Spin–orbit coupling is left out, and the functional describes the f moments of U badly, so what follows may be far from the truth.", "The chief couplings in meV, each with the first atom's number of such neighbours: U1–U1 +0.05 (2 at 5.87 Å), 0.00 (2 at 7.39 Å).", "All of one atom's couplings add up to: U1 +0.09 meV.", "Cooled in UppASD, the model ends in a spiral or canted state, under 0.01 meV per spin below this order. That gain is 9.1% of the cooled state's energy. In that state the U1–U1 pairs at 7.39 Å that are parallel in this order have a mean cosine of −1.00.", "In a classical Monte Carlo (UppASD) the cooled state orders at 0.08 K, against 0.37 K in mean field. That state isn't the collinear order that was calculated. In one direction its order has next to no stiffness, since its layers or chains are hardly coupled or since couplings cancel, and a lone layer or chain of such spins never quite orders. So the Monte Carlo's figure is only an estimate: the temperature at which the order spreads across the finite sample that was simulated, or across one of its layers. Whether and where the real crystal orders would depend on its anisotropy and on quantum fluctuations, which are left out. The Curie–Weiss temperature is +0.34 K for these classical spins.", "The remaining notes are on the crystal's structure and ground state.", "The crystal's relaxation began in space group P-1 with 38 atoms in the primitive cell, and ended within 0.03 Å of the higher symmetry of space group P2/m.", "The magnetic order is undecided, since the lowest states are too close to rank with confidence."]}, "run_times": {"this_property": ["r²SCAN+U single point, 12 runs (76 atoms, spin-polarised): from 1.9 min (24 k-points) to 3.5 min (3×3×3 k-mesh) on 16 vCPUs (AMD EPYC), summing to 32 min.", "UppASD, classical Heisenberg Monte Carlo temperature scan with the model's ground state (1 spin and 2 couplings per cell, supercells of some thousands of spins): 34 s on 16 vCPUs (AMD EPYC).", "Together these used 8.8 vCPU-hours."]}}